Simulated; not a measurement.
{"formula": "Cs3Rb2BaBr6", "space_group": "C2/m", "property": "electric field gradients and quadrupole couplings", "method": {"name": "r²SCAN+rVV10", "program": "dft", "known_error": "In our tests on 74 crystals, 83 quadrupole couplings of various elements lay typically 10% from the measured ones, and within 25% four times in five, though small ones can be far off."}, "notes": ["The gradients are for atoms at rest. Vzz is the tensor's principal value of largest size. A coupling is the size of eQVzz/h, for the isotope's tabulated quadrupole moment Q (Stone, IAEA, INDC(NDS)-0833, 2021). A site's number counts its element's sites in the structure's order."], "caution": "Some of these results are doubtful; see the notes after them.", "structure": {"cell": {"a": 21.67, "b": 4.877, "c": 10.04, "beta": 104.34}, "sites": [["Cs", "2a", 0, 0, 0], ["Cs", "4i", 0.3306, 0, 0.667], ["Rb", "4i", 0.3331, 0, 0.1624], ["Ba", "2c", 0, 0, 0.5], ["Br", "4i", 0.1554, 0, 0.5899], ["Br", "4i", 0.1704, 0, 0.075], ["Br", "4i", 0.4976, 0, 0.2745]], "relaxed_in": "r²SCAN+rVV10", "starting_structure": "a calculated one from the Alexandria database"}, "values": {"sites": {"Cs1": {"Vzz_1e21_V_per_m2": -3.95, "asymmetry": 0.96, "isotope": "133Cs", "quadrupole_coupling_size_MHz": 0.327, "highest_NQR_line_MHz": 0.063}, "Cs2": {"Vzz_1e21_V_per_m2": -3.74, "asymmetry": 0.69, "isotope": "133Cs", "quadrupole_coupling_size_MHz": 0.31, "highest_NQR_line_MHz": 0.063}, "Rb": {"Vzz_1e21_V_per_m2": 1.11, "asymmetry": 0.32, "isotope": "87Rb", "quadrupole_coupling_size_MHz": 3.57, "highest_NQR_line_MHz": 1.81}, "Ba": {"Vzz_1e21_V_per_m2": 2.07, "asymmetry": 0.42, "isotope": "137Ba", "quadrupole_coupling_size_MHz": 11.8, "highest_NQR_line_MHz": 6.07}, "Br1": {"Vzz_1e21_V_per_m2": 2.34, "asymmetry": 0.04, "Vzz_axis": "towards a neighbouring Ba", "isotope": "79Br", "quadrupole_coupling_size_MHz": 17.4, "highest_NQR_line_MHz": 8.73}, "Br2": {"Vzz_1e21_V_per_m2": 0.45, "asymmetry": 0.37, "Vzz_axis": "at 64° to its shortest bond (to Rb)", "isotope": "79Br", "quadrupole_coupling_size_MHz": 3.34, "highest_NQR_line_MHz": 1.71}, "Br3": {"Vzz_1e21_V_per_m2": -2.35, "asymmetry": 0.31, "Vzz_axis": "along its bonds to Cs and Rb", "isotope": "79Br", "quadrupole_coupling_size_MHz": 17.5, "highest_NQR_line_MHz": 8.91}}}, "ground_state": {"method": "r²SCAN+rVV10", "program": "dft", "energy_above_hull_meV_per_atom": 69, "magnetic_order": "none"}, "notes_on_the_results": {"notes": ["By Löwdin's projections, Br1's p orbital along the axis of Vzz holds 1.81 electrons, and the two across it 1.86 each on average; Br2's p orbital along the axis of Vzz holds 1.87 electrons, and the two across it 1.87 each on average; Br3's p orbital along the axis of Vzz holds 1.85 electrons, and the two across it 1.80 each on average. These counts move charge from anions to cations, so they compare only between sites with like neighbours, and to about 0.03 electron. In our tests an imbalance of under 0.2 electron followed the gradient poorly.", "At Cs1, Cs2, Rb and Ba, a coarser mesh of k-points may change the gradient by up to a quarter, or by 0.04 × 10²¹ V/m² where it is small.", "Where the asymmetry is near 1, Vzz's sign and axis say little.", "The remaining notes are on the crystal's structure and ground state.", "The ground state's Fermi level lies about 0.6 eV above a gap of about 4.7 eV, with 1 electron between them for every 12 atoms."]}, "run_times": {"this_property": ["r²SCAN+rVV10 single point with electric field gradients, 2 runs (12 atoms): 26 s (200 k-points) and 67 s (450 k-points) on 16 vCPUs (Intel Xeon).", "r²SCAN+rVV10 single point (12 atoms, 200 k-points): 14 s on 16 vCPUs (AMD EPYC).", "Together these used 29 vCPU-minutes."]}}